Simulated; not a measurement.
{"formula": "HfNi4Zn", "space_group": "F-43m", "property": "optical response and colour of a metal", "method": {"name": "r²SCAN", "program": "dft", "known_error": "In our tests on 21 metals, its reflectance near 633 nm missed the measured one by 4 percentage points in the median, but by 19 to 28 in copper, TiN and AuAl₂, and in an earlier test by 38 in VN."}, "notes": ["The spectrum is that of independent particles, without local fields or spin–orbit coupling. The free electrons' damping isn't calculated, but taken as 0.1 eV. The transitions between bands are smeared by 0.1 eV, and their lifetimes, which would smooth peaks and dips, are left out.", "A reflectance is a flat surface's at normal incidence, and the colour is that of its mirror reflection in daylight. They and ε are means over polarisations. The film is free-standing and has that mean ε, and the sunlight is AM1.5G. The sphere is far smaller than the wavelength, and a value for a range is a mean over photon energy.", "The lowest plasmon is taken as the first energy at which ε₁ rises through zero with an ε₂ under 2, or under 5 if that zero is sharp. The strongest peak of energy loss can lie far higher. Over 8 eV ε₁ often grazes zero, so the plasmon can be many eV wide, and another zero could have counted. Its energy hasn't been tested against measurement."], "values": {"unscreened_plasma_energy_of_free_electrons_eV": 3.55, "lowest_plasmon_eV": 14.3, "interband_onset_eV": null, "reflectance_percent": {"450 nm": 50, "550 nm": 53, "633 nm": 61, "650 nm": 63}, "permittivity_at_633_nm": {"ε1": -7.6, "ε2": 17}, "interband_ε2": {"0.5 eV": 137, "0.75 eV": 58, "1 eV": 43, "1.25 eV": 47, "1.5 eV": 34, "2 eV": 16, "3 eV": 13, "5 eV": 9.5}, "plasmonic_quality_−ε1/ε2_at_633_nm": 0.44, "colour_CIELAB": {"L*": 78, "a*": 6, "b*": 4, "C*": 7}, "sunlight_absorbed_by_an_opaque_piece_percent": 37, "daylight_through_a_10_nm_film_percent": 29, "absorption_of_a_small_sphere_in_water_um2_per_um3": {"400 to 700 nm": 17, "700 to 1350 nm": 3.7}, "mean_interband_ε2_from_800_to_2500_nm": 58}, "structure": {"cell": {"a": 6.685}, "sites": [["Hf", "4a", 0, 0, 0], ["Ni", "16e", 0.6242, 0.6242, 0.6242], ["Zn", "4c", 0.25, 0.25, 0.25]], "relaxed_in": "r²SCAN", "starting_structure": "a calculated one from the Alexandria database"}, "ground_state": {"method": "r²SCAN", "program": "dft", "energy_above_hull_meV_per_atom": 21, "magnetic_order": "none"}, "notes_on_the_results": {"notes": ["The mean ε₁ first rises through zero at 0.32 eV, but with an ε₂ of 102 that is too damped to count as a plasmon. The lowest zero that is sharp, or has little loss, is the plasmon at 14.30 eV.", "Up to 8 eV, the mean ε₂ of the transitions between bands has local peaks of 140 at 0.5 eV and 14 at 4.5 eV. It is already over 1 at 0.3 eV, the lowest energy that is looked at, so no onset is given. A clear window, in which it stays under 1 just above the plasmon, is looked for only where the plasmon lies under 5 eV.", "Between 0.5 and 5 eV, a small sphere of it in water absorbs with its most prominent peak at 4.90 eV, where its cross-section for each volume is 58 μm² per μm³ and ε is −2.3 + 8.9i. The sphere's plasmon needs ε₁ near −3.5 and a small ε₂."]}, "run_times": {"this_property": ["r²SCAN single point with independent-particle optics (6 atoms, 9×9×9 k-mesh, 106 bands, k·p interpolation between the k-points): 33 s on 4 vCPUs (AMD EPYC)."]}}